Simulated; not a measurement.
{"fragment": "SiH2", "formula": "SiH2", "face": "Mo(321)", "about": "Part of a network of reactions for the thermal atomic layer deposition of Mo on itself. The slab was cut from the crystal at rev-vdW-DF2's lattice (a = 3.149 Å), and is 8.2 Å thick, with its lowest 45% of atoms held. It has narrow (110) terraces, between close-packed steps. In rev-vdW-DF2's tests of this slab with Cl, CO and an adatom, a finer k-mesh than the energies' moved an energy of adsorption by up to 0.02 eV (0.9%), a wider cell (where the site was the same) by 0.010 eV (0.5%), and more held layers by 0.007 eV (0.4%), where the percentages are of those energies' mean size.", "method": "Plane-wave PAW DFT. rev-vdW-DF2 made the structures and vibrations, from starts that learned potentials proposed, and r²SCAN+rVV10, optB88-vdW and RPBE are single points on those structures. optB88-vdW is close kin to rev-vdW-DF2, so their agreement shows little, and RPBE has no dispersion, so it binds large fragments too weakly. A star marks what is adsorbed. Each fragment is alone in its cell on a clean face, where a film that grows is crowded and rough. Energies are electronic, with no zero-point energy unless they say so. The slab is Mo66, with its lowest 30 atoms held, in a cell of 1.11 nm² by 22.5 Å, with a dipole correction. Its k-mesh is 2×2 shifted for structures and 3×3 for energies, which are extrapolated from a Gaussian smearing of 0.2 eV. Each energy had a search for lower electronic states. rev-vdW-DF2's also tested for a magnet, and the other methods have spin only where it found one. Free molecules and solids were relaxed in rev-vdW-DF2 too, in cells and meshes of their own, and each method has one cutoff for them and the slab. Atoms count as bonded within 1.22 times the sum of their covalent radii plus 0.1 Å, and hollows of different stacking aren't told apart. Wavenumbers are with the slab held still, so by the reduced mass the stretch of a bond to one of its atoms is too low, by up to about half where that atom is much the lighter.", "search": "The learned potential PET-MAD relaxed 32 starts, which were made by docking it at random sites. It then tried 16 changes to the lowest. Another learned potential relaxed 96 more starts. DFT relaxed 4 of the proposed structures.", "known_errors": ["Against 9 binding energies of H, O and small molecules on Ru, Rh and Ir, derived from measurements, the mean absolute error was 0.33 eV (29% of the mean size) in rev-vdW-DF2, 0.49 (43%) in r²SCAN+rVV10, 0.33 (29%) in optB88-vdW and 0.29 (25%) in RPBE. In rev-vdW-DF2, all of them were too strong. RPBE's error is mostly that of NH₃ and two alkanes, which it binds too weakly or not at all. In rev-vdW-DF2, 7 differences between them of over 0.2 eV (0.61 on average) were 25% off, and 100% had the right sign. So rev-vdW-DF2 missed our pass mark (0.2 eV and 25%, with differences under 50% off and 85% right in sign). Trends between faces are barely tested. No measured case had a halogen, a precursor or a large ligand, or was on Mo or a compound.", "A random 75 early fragments were searched again, about three times as hard and from another seed. In rev-vdW-DF2 that found a state over 0.1 eV lower (3% of a mean formation energy) in 6 of them, by at most 0.8 eV. The larger ones among them had had about 50 to 65 starts on PET-MAD, where later ones have 112."], "first_starts_that_became_something_else_on_PET-MAD": {"SiH* + H*": 16, "2 H* + Si*": 8}, "formation_energy_eV": {"reaction": "SiH4(g) → SiH2* + H2(g)", "rev-vdW-DF2": -2.13, "r²SCAN+rVV10": -2.37, "optB88-vdW": -1.94, "RPBE": -1.69, "range": "0.68 eV, 33% of their mean size (0.43 eV without RPBE)", "signs": "agree"}, "in_rev-vdW-DF2": {"bonded": "Si to 6 Mo; H to 1 Mo", "bonds_to_the_slab_Å": {"Si1–Mo(s)": [2.53, 2.59, 2.65, 2.85, 3.1, 3.18], "H2–Mo(s)": [1.83]}, "own_bonds_Å": {"Si1–H2": 1.75, "Si1–H3": 1.5}, "bader_charge_e": -0.52, "bader_charges_e": {"Si1": 0.62, "H2": -0.52, "H3": -0.62}, "work_function_eV": {"clean": 4.45, "with_it": 4.55}, "d_band_centre_of_the_bonded_atoms_when_clean_eV": -0.2, "largest_move_of_a_slab_atom_Å": 0.08, "wavenumbers_cm-1": "146 206 287 322 392 592 960 1499 2057", "poses_and_their_eV_above_it_on_the_structures_mesh": [["Si to 6 Mo; H to 1 Mo", 0.0], ["Si to 6 Mo; H to 1 Mo", 0.05], ["Si to 6 Mo; H to 1 Mo (×2)", 0.2]], "structure_Å": "Si1 0.00 0.00 0.78; H2 -0.18 -1.56 1.55; H3 0.01 0.61 2.15; Mo(s) -1.00 0.39 -1.51; Mo(s) 1.06 -1.48 -1.41; Mo(s) -0.02 2.81 -0.71; Mo(s) 1.98 0.93 -0.71; Mo(s) -0.94 -2.30 0.06; Mo(s) -2.98 -0.37 0.02"}, "doubts": ["Some of these results are doubtful; see the notes after them."], "notes_on_the_results": {"doubts": ["In DFT 1 of its 4 starts didn't stay whole, and the lowest of those became 2 H* + Si*, so this minimum may be a high and short-lived one, whose energy is no guide to how strongly the face binds it."]}, "run_times": ["a search for a fragment's poses with the learned potential PET-MAD (69 atoms): 189 s on 16 vCPUs (Intel Xeon).", "relaxations with a learned potential, and not DFT (69 atoms): 17 s on one shared H100.", "rev-vdW-DF2 relaxation of a slab, 5 runs (66 to 69 atoms): 29 to 348 s each on 16 vCPUs (AMD EPYC, Intel Xeon).", "rev-vdW-DF2 single point on a slab, with a search for lower electronic states, 3 runs (66 to 69 atoms): 15 to 318 s each on 16 vCPUs (AMD EPYC).", "r²SCAN+rVV10 single point on a slab, with a search for lower electronic states, 2 runs (66 to 69 atoms): 109 to 178 s each on 16 vCPUs (AMD EPYC, Intel Xeon).", "optB88-vdW single point on a slab, with a search for lower electronic states, 2 runs (66 to 69 atoms): 31 to 67 s each on 16 vCPUs (AMD EPYC, Intel Xeon).", "RPBE single point on a slab, with a search for lower electronic states, 2 runs (66 to 69 atoms): 29 to 33 s each on 16 vCPUs (AMD EPYC).", "rev-vdW-DF2 force constants of an adsorbate by finite differences in the DFT code (69 atoms): 521 s on 16 vCPUs (Intel Xeon)."]}